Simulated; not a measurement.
{"formula": "TlNiCo3O8", "space_group": "C2/m", "property": "Bader charges", "method": {"name": "r²SCAN+U (U = 2.4 eV on Ni and 2.3 eV on Co), with Bader's analysis of the density", "program": "our DFT code", "known_error": "In our tests on over 100 crystals, our DFT code's and VASP's mean charges of an element differed by 0.01 e in the median, and by about 0.3 e at most, in perchlorates, where our DFT code's match a calculation with all the electrons."}, "notes": ["Sites are numbered by element in the order of the structure's list, and are given only where an element's atoms differ by 0.05 e or more.", "A Bader charge is not an oxidation state: in a salt it's usually smaller, and in an alloy it also counts how the atoms share the space.", "Our own script averages the atoms' charges, and gives any maximum of the density on a bond between two like atoms of a non-metal or metalloid to those atoms.", "The values leave out spin–orbit coupling.", "The remaining notes are on the crystal's structure and ground state.", "In our tests on oxides, the gap in r²SCAN with a U missed measured ones by 0.5 eV on average, and was about as often too wide as too narrow.", "r²SCAN+U can choose the wrong magnetic order, or give one to a crystal that really has none.", "With a U, an order of the d orbitals can distort a crystal far more than it really does."], "values": {"mean_charges_e": {"Tl": 1.62, "Ni": 1.48, "Co": 1.55, "O": -0.97}, "charges_of_unlike_sites_e": {"Co1": 1.65, "Co2": 1.5, "O1": -0.94, "O2": -0.99, "O3": -0.97}, "mean_basin_volumes_Å3": {"Tl": 19.3, "Ni": 7.7, "Co": 6.9, "O": 12.7}}, "structure": {"cell": {"a": 9.811, "b": 5.621, "c": 6.526, "beta": 122.82}, "sites": [["Tl", "2a", 0, 0, 0], ["Ni", "2d", 0, 0.5, 0.5], ["Co", "2c", 0, 0, 0.5], ["Co", "4f", 0.25, 0.25, 0.5], ["O", "4i", 0.2244, 0, 0.6713], ["O", "4i", 0.2463, 0, 0.3027], ["O", "8j", 0.0214, 0.2492, 0.3244]], "relaxed_in": "r²SCAN+U (U = 2.4 eV on Ni and 2.3 eV on Co)", "starting_structure": "a calculated one, made by putting other elements into a structure from the Materials Project or the Crystallography Open Database and relaxing it with the learned potential PET-OMat"}, "ground_state": {"method": "r²SCAN+U", "program": "our DFT code", "energy_above_hull_meV_per_atom": 87, "magnetic_order": "antiferromagnetic"}, "notes_on_the_results": {"notes": ["The remaining notes are on the crystal's structure and ground state.", "The crystal's relaxation began in space group R-3m with 13 atoms in the primitive cell, and didn't keep that symmetry."]}, "run_times": {"this_property": ["Our DFT code, r²SCAN+U single point with Bader charges (26 atoms, 144 k-points, spin-polarised): 2.7 min on 16 vCPUs (Intel Xeon)."]}}